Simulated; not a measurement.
{"formula": "BrF4·2HF", "space_group": "Pc", "property": "orbital make-up of the electronic states", "method": {"name": "r²SCAN+rVV10, with Löwdin's projections of the states", "program": "our DFT code", "known_error": "In our tests on 61 crystals, our DFT code and VASP agreed within 0.05 eV on a centre and 1 point on a share nine times in ten, but another choice of orbitals often changes a share by 10 to 60% of itself, and typically moves a centre by 0.1 eV, or by 0.3 for an early metal's d and 0.7 for a metal's p."}, "notes": ["Our DFT code projects the states on free atoms' orbitals, made orthogonal by Löwdin's method, and our own script averages over energy, so counts and shares are approximate.", "A shell's centre is the mean energy of the middle 80% of its filled states, over all its element's atoms, and its marks are the means around their 10% and 90% points. Its count includes its share of the bonds, so a formally empty shell has one too.", "What a shell has below the lowest energy that is counted, as in the 2s bands of N, O and F, is left out, so its count can be short.", "Energies are from the valence-band top, and states are counted down to −12 eV. A shell may have gaps between its marks, so its centre is a mean and needn't be a level. Weight in a distant band can pull a mark far out, and the centre too.", "The shares of the highest filled and the lowest empty state are means over any states that are degenerate with them. Those within 0.3 eV can differ, since a flatter band nearby can outweigh that state.", "The rest of the states lies in shells that aren't named, such as most elements' outer s, or in no orbital, as between the atoms.", "These states are calculated without spin–orbit coupling, which would split Br 4p.", "The remaining notes are on the crystal's structure and ground state.", "r²SCAN+rVV10 can choose the wrong magnetic order, or give one to a crystal that really has none."], "caution": "The crystal's structure or ground state is in some doubt; see the notes after the results.", "values": {"filled_shells": {"H 1s": {"electrons_per_atom": 0.3, "centre_eV": -6.45, "lower_mark_eV": -7.3, "upper_mark_eV": -4.8}, "Br 4p": {"electrons_per_atom": 2.7, "centre_eV": -5.44, "lower_mark_eV": -7.2, "upper_mark_eV": -0.3}, "F 2p": {"electrons_per_atom": 5.4, "centre_eV": -2.98, "lower_mark_eV": -6.4, "upper_mark_eV": -1.6}}, "shares_within_0.3_eV_of_the_valence_band_top_percent": {"F 2p": 56, "Br 4p": 39, "the rest": 5}, "shares_within_0.3_eV_of_the_conduction_band_bottom_percent": {"F 2p": 50, "Br 4p": 44, "the rest": 6}, "shares_of_the_highest_filled_state_percent": {"F 2p": 55, "Br 4p": 41, "the rest": 4}, "shares_of_the_lowest_empty_state_percent": {"F 2p": 50, "Br 4p": 43, "the rest": 7}}, "structure": {"cell": {"a": 4.225, "b": 4.133, "c": 12.975, "beta": 98.52}, "sites": [["H", "2a", 0, 0.1216, 0], ["H", "2a", 0.0739, 0.3757, 0.5038], ["Br", "2a", 0.496, 0.2931, 0.2439], ["F", "2a", 0.1963, 0.4249, 0.0148], ["F", "2a", 0.2607, 0.1312, 0.3383], ["F", "2a", 0.3911, 0.066, 0.6635], ["F", "2a", 0.6855, 0.4248, 0.8414], ["F", "2a", 0.8189, 0.3732, 0.168], ["F", "2a", 0.879, 0.0777, 0.4908]], "relaxed_in": "r²SCAN+rVV10", "starting_structure": "a calculated one from the Alexandria database"}, "ground_state": {"method": "r²SCAN+rVV10", "program": "our DFT code", "energy_above_hull_meV_per_atom": 69, "magnetic_order": "antiferromagnetic"}, "notes_on_the_results": {"notes": ["The remaining notes are on the crystal's structure and ground state.", "The crystal's relaxation began in space group P2_1/c with 18 atoms in the primitive cell, and didn't keep that symmetry.", "Against the structure on which the magnetic orders were first compared, the lowest one's relaxation shifts atoms by up to 0.25 Å.", "Where a spin is spread over several atoms, as here, the gap in r²SCAN+rVV10 was typically about half of HSE06's in our tests."]}, "run_times": {"this_property": ["Our DFT code, r²SCAN+rVV10 single point with density of states (36 atoms, 54 k-points, 455-point k-mesh for the density of states, spin-polarised): 2.2 min on 16 vCPUs (Intel Xeon)."]}}